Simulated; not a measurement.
{"material": "amorphous ZrO₂ on monolayer MoSe₂", "family": "amorphous insulators on monolayer channels", "design": {"channel": "MoSe2", "host": "Zr", "guest": null, "share": 0.3, "nitrogen": 0}, "what": "one periodic stack of amorphous ZrO₂ and monolayer MoSe₂, with two interfaces", "formula": "Mo12Zr39H8O82Se24", "method": "A stack is periodic, with one perfect trigonal prismatic sheet of 12 formula units between the two faces of a film of the insulator. The film was melted and quenched alone by the learned potential PET-MAD, with every mass set to 25 u, and four hydrogens on each face, which extra anions balance (two H₂O in an oxide). Restraints kept it within 21 Å, the anions apart, and each hydrogen on an anion near its face. That potential, with D3's dispersion, laid the sheet on the film and set the stack's height. Then r²SCAN+rVV10 relaxed its atoms for up to about eight steps at Γ, and r²SCAN at one other k-point lined up the sheet and the film's middle by the potentials at their atoms. The insulator's edges are medians over 6 cells of the glass alone, which PET-MAD quenched and r²SCAN relaxed. They are from PBE0 with 1/ε∞ of exact exchange, in one snapshot of PET-MAD's zero-point and 300 K vibrations. The sheet is cut from the 2H crystal, as r²SCAN+rVV10 relaxes that. Its edges are the free sheet's in HSE06, each moved as spin–orbit coupling moves r²SCAN's. The code is our DFT code, but for the crystal, the spin–orbit shifts and the glass's ε∞, which are VASP's.", "check_against_measurements": {"summary": "This method failed its check, against 20 barriers for holes by photoemission on MoS₂ and WS₂ of one or more layers. A change of insulator was 1.31 eV off (root mean square), where 0.5 was allowed and predicting no change gives 1.28. The values were 1.0 eV off, and the worst, one each of TiO₂ and ZnO, 2.5 eV. Three changes of channel on silica were 0.95 eV off, against 0.57. Six conduction edges by internal photoemission were from 0.4 eV too low to 1.4 eV too high. These figures are from before hydrogen was tethered to the anions in the melt. The channel's gap, which the barrier for electrons subtracts, is unchecked, as are the density, the permittivity and the bonds.", "properties": {}}, "caveats": ["The barriers rest on the dipoles of the film's faces, which the potential and the assumed amount of hydrogen set, and the standard errors leave that out. The potential feels no long-range field, and nothing keeps a film unpolarised. So a stack's barriers are for the film's middle, between faces whose own can differ by 2 eV. An insulator that is grown on a sheet may meet it quite differently, and its screening of the sheet's gap isn't included.", "A stack has a gap if r²SCAN gives it over 0.3 eV at its one k-point. The others are averaged in, and the mean is unsound if they are the majority.", "By our own rule, a cell is partly crystallised if its cations' strongest Bragg peak is over half a perfect crystal's. Glassy ones have 0.15 to 0.4 of it, and some lie between.", "The hybrid's gaps of these glasses can miss those of real films by about 2 eV either way. Silica's is 9.9 eV against a measured 8.9 (Afanas'ev and Stesmans, 2000).", "The quick quench leaves defects in some films, such as molecules of water, or silicon with under four anions."], "this_stack": {"electron_barrier_ev": 1.419, "hole_barrier_ev": 2.23, "r2scan_gap_at_one_k_point_ev": 2.005}, "mean_of_all_stacks": {"electron_barrier_ev": 1.47, "hole_barrier_ev": 2.178, "percent_with_a_gap": 100.0}, "partly_crystallised": false, "strongest_bragg_peak_of_the_cations": 0.364, "closest_pair_across_without_hydrogen": {"atoms": "Se–O", "angstrom": 3.05}, "hydrogens_on_no_anion": 0, "oxygens_with_two_or_more_hydrogens": 1, "quench_ps": 13.8, "structure_from_learned_potential": {"lattice_angstrom": [[11.46, 0.0, 0.0], [-5.73, 9.924, 0.0], [0.0, 0.0, 24.888]], "sites_fractional": [["Mo", 0.1999, 0.6803, 0.0632], ["Se", 0.8647, 0.346, 0.9979], ["Se", 0.8655, 0.3484, 0.1298], ["Mo", 0.3655, 0.0136, 0.0646], ["Se", 0.032, 0.6809, 0.9971], ["Se", 0.0344, 0.6808, 0.1286], ["Mo", 0.1971, 0.1801, 0.065], ["Se", 0.8642, 0.8469, 0.0002], ["Se", 0.8655, 0.846, 0.1316], ["Mo", 0.3644, 0.5132, 0.065], ["Se", 0.0306, 0.1786, 0.9982], ["Se", 0.0317, 0.1812, 0.1319], ["Mo", 0.532, 0.8467, 0.0654], ["Se", 0.1988, 0.5123, 0.9973], ["Se", 0.1975, 0.5139, 0.1307], ["Mo", 0.5311, 0.3463, 0.0647], ["Se", 0.1986, 0.0142, 0.9981], ["Se", 0.1989, 0.0135, 0.1309], ["Mo", 0.6968, 0.6788, 0.0657], ["Se", 0.364, 0.3464, 0.9985], ["Se", 0.3645, 0.3465, 0.1312], ["Mo", 0.8652, 0.0147, 0.0658], ["Se", 0.5317, 0.6801, 0.9989], ["Se", 0.5306, 0.6792, 0.1323], ["Mo", 0.6979, 0.1794, 0.0649], ["Se", 0.3673, 0.8481, 0.9977], ["Se", 0.364, 0.8461, 0.1308], ["Mo", 0.8652, 0.5142, 0.0638], ["Se", 0.5317, 0.18, 0.9983], ["Se", 0.5315, 0.1801, 0.1312], ["Mo", 0.033, 0.8474, 0.0644], ["Se", 0.6972, 0.5139, 0.9981], ["Se", 0.6986, 0.5122, 0.131], ["Mo", 0.0322, 0.3462, 0.0643], ["Se", 0.6987, 0.013, 0.9988], ["Se", 0.6979, 0.0139, 0.1319], ["Zr", 0.3171, 0.6174, 0.6415], ["O", 0.515, 0.7385, 0.3291], ["Zr", 0.737, 0.7358, 0.6442], ["Zr", 0.5361, 0.663, 0.74], ["O", 0.1044, 0.0182, 0.5746], ["O", 0.2003, 0.4096, 0.7622], ["O", 0.3227, 0.3863, 0.5186], ["O", 0.7359, 0.7941, 0.4612], ["O", 0.6417, 0.3927, 0.4383], ["Zr", 0.583, 0.782, 0.5098], ["Zr", 0.1453, 0.1893, 0.5307], ["O", 0.6233, 0.58, 0.3807], ["O", 0.0612, 0.1889, 0.7071], ["O", 0.8693, 0.6864, 0.5223], ["O", 0.8108, 0.0897, 0.7659], ["Zr", 0.606, 0.429, 0.7083], ["O", 0.7229, 0.7667, 0.2745], ["Zr", 0.4476, 0.4481, 0.5949], ["O", 0.4985, 0.6076, 0.65], ["O", 0.6905, 0.0775, 0.3072], ["O", 0.7006, 0.6349, 0.7189], ["Zr", 0.0293, 0.9128, 0.3282], ["Zr", 0.5529, 0.3582, 0.3604], ["Zr", 0.0659, 0.686, 0.6549], ["Zr", 0.0039, 0.2536, 0.7773], ["O", 0.414, 0.67, 0.5597], ["O", 0.6434, 0.9359, 0.3961], ["Zr", 0.5975, 0.0905, 0.5064], ["O", 0.8962, 0.6938, 0.631], ["O", 0.1317, 0.5398, 0.6743], ["O", 0.2465, 0.6912, 0.3518], ["O", 0.2487, 0.1415, 0.7253], ["Zr", 0.2881, 0.7568, 0.5336], ["O", 0.7109, 0.37, 0.6586], ["O", 0.9557, 0.9111, 0.7595], ["Zr", 0.2378, 0.3059, 0.356], ["O", 0.1122, 0.8625, 0.4406], ["O", 0.8666, 0.9199, 0.3667], ["O", 0.2484, 0.721, 0.8141], ["O", 0.58, 0.5123, 0.5137], ["O", 0.7245, 0.9976, 0.5091], ["O", 0.8794, 0.4221, 0.5053], ["O", 0.6445, 0.8276, 0.6876], ["Zr", 0.8362, 0.0129, 0.4355], ["O", 0.4716, 0.8779, 0.4946], ["O", 0.1918, 0.8651, 0.5425], ["O", 0.5469, 0.2723, 0.7582], ["O", 0.4354, 0.0992, 0.6626], ["O", 0.2199, 0.4297, 0.4036], ["Zr", 0.1469, 0.5717, 0.7574], ["O", 0.3656, 0.6691, 0.7216], ["O", 0.6942, 0.0731, 0.6548], ["Zr", 0.9234, 0.236, 0.3097], ["O", 0.8887, 0.9485, 0.6462], ["O", 0.1109, 0.297, 0.2987], ["O", 0.3494, 0.223, 0.5708], ["Zr", 0.2855, 0.0229, 0.5996], ["O", 0.9566, 0.7057, 0.3302], ["Zr", 0.399, 0.0928, 0.7418], ["O", 0.6985, 0.8227, 0.578], ["O", 0.6197, 0.3094, 0.5518], ["O", 0.7134, 0.1857, 0.44], ["O", 0.412, 0.4043, 0.3143], ["Zr", 0.6406, 0.9738, 0.7298], ["Zr", 0.2529, 0.4967, 0.4777], ["O", 0.2404, 0.9384, 0.7952], ["O", 0.6377, 0.8293, 0.7898], ["Zr", 0.0313, 0.877, 0.5097], ["O", 0.4168, 0.9441, 0.3955], ["O", 0.9069, 0.5901, 0.2278], ["Zr", 0.8549, 0.5122, 0.3011], ["O", 0.9103, 0.177, 0.3857], ["O", 0.2377, 0.1242, 0.4782], ["O", 0.2647, 0.4095, 0.6326], ["Zr", 0.714, 0.9099, 0.3183], ["O", 0.224, 0.6774, 0.456], ["O", 0.156, 0.9132, 0.6616], ["O", 0.6664, 0.4825, 0.2942], ["O", 0.8896, 0.3661, 0.2615], ["O", 0.4667, 0.038, 0.5701], ["O", 0.9907, 0.1305, 0.8359], ["O", 0.9502, 0.5054, 0.6033], ["O", 0.828, 0.8304, 0.8735], ["O", 0.4839, 0.9809, 0.7554], ["O", 0.3888, 0.2971, 0.4123], ["O", 0.9874, 0.1907, 0.5837], ["Zr", 0.0992, 0.7026, 0.3868], ["O", 0.1579, 0.1, 0.3655], ["Zr", 0.5737, 0.6023, 0.3071], ["Zr", 0.9801, 0.368, 0.5554], ["O", 0.7189, 0.3209, 0.352], ["O", 0.4608, 0.127, 0.4655], ["Zr", 0.0502, 0.0043, 0.6949], ["O", 0.9797, 0.0223, 0.4869], ["O", 0.9746, 0.4865, 0.3647], ["O", 0.0464, 0.9643, 0.2517], ["O", 0.1901, 0.8986, 0.348], ["O", 0.2654, 0.761, 0.6178], ["O", 0.4424, 0.3426, 0.6619], ["O", 0.4545, 0.4612, 0.7509], ["O", 0.7594, 0.191, 0.5662], ["Zr", 0.6184, 0.1949, 0.6218], ["Zr", 0.8479, 0.9449, 0.8134], ["Zr", 0.7945, 0.5155, 0.5732], ["O", 0.9819, 0.4116, 0.7866], ["O", 0.447, 0.6501, 0.4512], ["Zr", 0.8326, 0.4004, 0.4258], ["Zr", 0.2924, 0.0513, 0.4073], ["O", 0.0712, 0.3142, 0.4951], ["O", 0.8822, 0.5984, 0.4264], ["Zr", 0.4564, 0.294, 0.4924], ["Zr", 0.5991, 0.1013, 0.371], ["Zr", 0.4105, 0.7651, 0.3951], ["O", 0.4553, 0.1563, 0.3498], ["Zr", 0.7207, 0.6103, 0.4538], ["O", 0.8787, 0.0611, 0.2681], ["O", 0.0541, 0.6743, 0.7313], ["Zr", 0.8024, 0.0343, 0.596], ["O", 0.6513, 0.5395, 0.6129], ["Zr", 0.2744, 0.3299, 0.7084], ["O", 0.1645, 0.5425, 0.546], ["H", 0.1157, 0.9847, 0.2253], ["H", 0.9033, 0.3783, 0.223], ["H", 0.9072, 0.6738, 0.2237], ["H", 0.9473, 0.0436, 0.2529], ["H", 0.2406, 0.8498, 0.8031], ["H", 0.3451, 0.7645, 0.8158], ["H", 0.8335, 0.8073, 0.91], ["H", 0.1471, 0.9158, 0.7939]]}, "structure_after_r2scan": {"lattice_angstrom": [[11.46, 0.0, 0.0], [-5.73, 9.924, 0.0], [0.0, 0.0, 24.888]], "sites_fractional": [["Mo", 0.2489, 0.7256, 0.0615], ["Se", 0.9156, 0.3925, 0.9951], ["Se", 0.9158, 0.3931, 0.1275], ["Mo", 0.4157, 0.0592, 0.0622], ["Se", 0.0824, 0.7265, 0.9948], ["Se", 0.0833, 0.7263, 0.1282], ["Mo", 0.2482, 0.2256, 0.0623], ["Se", 0.9165, 0.8934, 0.9961], ["Se", 0.9144, 0.8915, 0.1288], ["Mo", 0.4152, 0.559, 0.0618], ["Se", 0.082, 0.2252, 0.9951], ["Se", 0.0817, 0.2258, 0.1293], ["Mo", 0.5823, 0.8924, 0.0621], ["Se", 0.2488, 0.5587, 0.9948], ["Se", 0.2488, 0.5592, 0.1286], ["Mo", 0.5822, 0.3923, 0.0616], ["Se", 0.249, 0.0594, 0.9955], ["Se", 0.2489, 0.0591, 0.1291], ["Mo", 0.748, 0.725, 0.0618], ["Se", 0.4146, 0.3917, 0.9952], ["Se", 0.4161, 0.3928, 0.1288], ["Mo", 0.9153, 0.0597, 0.0623], ["Se", 0.5817, 0.7257, 0.9951], ["Se", 0.5817, 0.7251, 0.1289], ["Mo", 0.7482, 0.225, 0.0618], ["Se", 0.416, 0.8929, 0.9952], ["Se", 0.4152, 0.8918, 0.1287], ["Mo", 0.9156, 0.5603, 0.0617], ["Se", 0.5817, 0.2251, 0.995], ["Se", 0.5827, 0.2262, 0.1288], ["Mo", 0.0827, 0.8925, 0.0621], ["Se", 0.7486, 0.5592, 0.9947], ["Se", 0.7482, 0.5589, 0.1284], ["Mo", 0.0828, 0.3922, 0.0617], ["Se", 0.7489, 0.0587, 0.9951], ["Se", 0.7484, 0.0591, 0.129], ["Zr", 0.2961, 0.5993, 0.6414], ["O", 0.5056, 0.7257, 0.3286], ["Zr", 0.7182, 0.7224, 0.6459], ["Zr", 0.5143, 0.6479, 0.7408], ["O", 0.0913, 0.0097, 0.5776], ["O", 0.1809, 0.3937, 0.7622], ["O", 0.3104, 0.3735, 0.518], ["O", 0.7234, 0.7821, 0.462], ["O", 0.6315, 0.3816, 0.4386], ["Zr", 0.5673, 0.7643, 0.5104], ["Zr", 0.132, 0.1794, 0.5321], ["O", 0.6135, 0.5683, 0.3802], ["O", 0.0427, 0.1746, 0.7068], ["O", 0.8569, 0.6752, 0.5228], ["O", 0.7942, 0.0743, 0.7656], ["Zr", 0.5837, 0.4116, 0.7122], ["O", 0.7191, 0.7574, 0.2767], ["Zr", 0.4308, 0.4366, 0.5946], ["O", 0.4755, 0.591, 0.6522], ["O", 0.6796, 0.0643, 0.307], ["O", 0.6783, 0.6189, 0.7197], ["Zr", 0.0171, 0.9006, 0.3291], ["Zr", 0.5435, 0.346, 0.3604], ["Zr", 0.0504, 0.6743, 0.6557], ["Zr", 0.9859, 0.2383, 0.778], ["O", 0.3936, 0.6421, 0.5577], ["O", 0.6316, 0.9232, 0.3964], ["Zr", 0.5807, 0.0738, 0.5069], ["O", 0.8807, 0.6833, 0.6328], ["O", 0.1121, 0.524, 0.6748], ["O", 0.2326, 0.6782, 0.3524], ["O", 0.2306, 0.1275, 0.723], ["Zr", 0.2693, 0.7427, 0.5346], ["O", 0.6913, 0.3601, 0.6607], ["O", 0.9362, 0.8971, 0.7584], ["Zr", 0.2297, 0.2953, 0.357], ["O", 0.0994, 0.8509, 0.4431], ["O", 0.857, 0.9086, 0.3688], ["O", 0.2321, 0.7063, 0.815], ["O", 0.5663, 0.506, 0.5115], ["O", 0.71, 0.9833, 0.5092], ["O", 0.8648, 0.4082, 0.5059], ["O", 0.6237, 0.8134, 0.6885], ["Zr", 0.8226, 0.9994, 0.4371], ["O", 0.4562, 0.8626, 0.5], ["O", 0.1771, 0.8538, 0.5451], ["O", 0.5204, 0.253, 0.7613], ["O", 0.4202, 0.0884, 0.6639], ["O", 0.2116, 0.4169, 0.406], ["Zr", 0.13, 0.557, 0.7583], ["O", 0.3443, 0.6534, 0.722], ["O", 0.6758, 0.0613, 0.6559], ["Zr", 0.9125, 0.2251, 0.3107], ["O", 0.8683, 0.9339, 0.6463], ["O", 0.0999, 0.2861, 0.301], ["O", 0.3368, 0.214, 0.5718], ["Zr", 0.2726, 0.0146, 0.6013], ["O", 0.945, 0.6943, 0.3313], ["Zr", 0.3759, 0.0735, 0.7429], ["O", 0.6757, 0.8084, 0.58], ["O", 0.6063, 0.3073, 0.5543], ["O", 0.6962, 0.1722, 0.441], ["O", 0.404, 0.392, 0.3148], ["Zr", 0.6218, 0.96, 0.7306], ["Zr", 0.2408, 0.4869, 0.4798], ["O", 0.2153, 0.9212, 0.7966], ["O", 0.6188, 0.8159, 0.7902], ["Zr", 0.0178, 0.8663, 0.5116], ["O", 0.4073, 0.932, 0.3981], ["O", 0.9255, 0.5843, 0.2294], ["Zr", 0.8487, 0.5015, 0.3004], ["O", 0.893, 0.1631, 0.3867], ["O", 0.223, 0.1138, 0.4793], ["O", 0.2437, 0.3919, 0.6311], ["Zr", 0.7052, 0.8986, 0.3193], ["O", 0.2088, 0.6639, 0.4572], ["O", 0.1421, 0.8994, 0.6629], ["O", 0.6595, 0.4711, 0.2941], ["O", 0.8745, 0.3493, 0.2607], ["O", 0.4527, 0.0337, 0.5708], ["O", 0.9722, 0.1141, 0.8362], ["O", 0.9313, 0.4915, 0.6047], ["O", 0.8125, 0.8108, 0.8725], ["O", 0.4628, 0.9642, 0.7567], ["O", 0.3786, 0.2856, 0.4126], ["O", 0.9669, 0.1764, 0.5839], ["Zr", 0.0867, 0.6912, 0.389], ["O", 0.1492, 0.0892, 0.3655], ["Zr", 0.5669, 0.5908, 0.3062], ["Zr", 0.9639, 0.3559, 0.5571], ["O", 0.7083, 0.3074, 0.3519], ["O", 0.4462, 0.1163, 0.4676], ["Zr", 0.0316, 0.9898, 0.6938], ["O", 0.9662, 0.0107, 0.4889], ["O", 0.9615, 0.4729, 0.3647], ["O", 0.0399, 0.951, 0.2522], ["O", 0.1771, 0.8856, 0.3509], ["O", 0.2531, 0.7479, 0.6186], ["O", 0.4265, 0.3328, 0.6625], ["O", 0.4327, 0.4462, 0.752], ["O", 0.7384, 0.1766, 0.5663], ["Zr", 0.6027, 0.1857, 0.6227], ["Zr", 0.8294, 0.9287, 0.814], ["Zr", 0.7779, 0.5056, 0.5744], ["O", 0.9646, 0.397, 0.7877], ["O", 0.4339, 0.6402, 0.45], ["Zr", 0.8195, 0.386, 0.4265], ["Zr", 0.2807, 0.0399, 0.4091], ["O", 0.0595, 0.3053, 0.4972], ["O", 0.8728, 0.5857, 0.4274], ["Zr", 0.444, 0.2854, 0.4927], ["Zr", 0.5885, 0.0886, 0.3708], ["Zr", 0.3989, 0.7513, 0.3932], ["O", 0.4443, 0.1436, 0.3515], ["Zr", 0.7103, 0.5994, 0.4533], ["O", 0.8725, 0.0483, 0.2707], ["O", 0.0425, 0.6646, 0.732], ["Zr", 0.7826, 0.0204, 0.5965], ["O", 0.6344, 0.5337, 0.6109], ["Zr", 0.2555, 0.3159, 0.7075], ["O", 0.1473, 0.5315, 0.5483], ["H", 0.1119, 0.9812, 0.2265], ["H", 0.9108, 0.3786, 0.2249], ["H", 0.9503, 0.6774, 0.2249], ["H", 0.9397, 0.0304, 0.2542], ["H", 0.2171, 0.8342, 0.8048], ["H", 0.3293, 0.7554, 0.814], ["H", 0.8164, 0.7738, 0.9064], ["H", 0.1212, 0.896, 0.7935]]}, "definitions": "The barrier for holes is the channel's valence edge less the insulator's, and that for electrons is the insulator's conduction edge less the channel's. By our own rule, the glass's valence edge passes over one filled level for every 20 anions, which in oxides usually puts it 0.2 to 0.7 eV under the highest, and with nitrogen can put it further. Its conduction edge passes over up to as many empty levels that are spread over fewer than ten atoms.", "run_times": ["r²SCAN and HSE06 on the channel in our DFT code, 2 runs (3 to 12 atoms): 10 to 58 s each on 16 vCPUs (AMD EPYC).", "melt, quench and vibrations of the glass with PET-MAD, 6 runs (99 atoms): 888 to 1,535 s each on 4 vCPUs (AMD EPYC, Intel Xeon).", "r²SCAN relaxation of the glass in our DFT code, 6 runs (99 atoms): 70 to 394 s each on 16 vCPUs (AMD EPYC, Intel Xeon).", "levels of the glass in our DFT code, once with HSE06 and twice with dielectric-dependent PBE0, 6 runs (99 atoms): 195 to 486 s each on 16 vCPUs (AMD EPYC, Intel Xeon).", "melt and quench of the film with PET-MAD, 16 runs (129 atoms): 1,413 to 2,103 s each on 4 vCPUs (AMD EPYC).", "relaxation of the sheet on the film with PET-MAD and D3, 16 runs (165 atoms): 474 to 759 s each on 4 vCPUs (AMD EPYC).", "r²SCAN+rVV10 relaxation of the stack in our DFT code, 16 runs (165 atoms): 70 to 221 s each on 16 vCPUs (AMD EPYC)."]}